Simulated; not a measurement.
{"property": "energy of a planar fault", "host": "Ru", "host_structure": "hcp", "fault": "I3 (T2) stacking fault on (0 0 0 1)", "series": ["The I3 (T2) stacking fault on (0 0 0 1) in hcp crystals", "Planar faults in hcp Ru"], "definition": "The energy is the excess over the perfect crystal, for each unit of the fault's area.", "method": "r²SCAN, with plane waves and PAW, in a periodic cell of 12 atoms with no vacuum, and one fault in its 26 Å. The stacking defines the structure, so none was searched for. The atoms and the cell relaxed along the normal, keeping the threefold symmetry. The plane waves faded out smoothly about a cutoff of 450 eV, with Gaussian smearing of 0.2 eV, and energies are taken to zero width. It was relaxed on 23×23×3 k-points, and its energy is on 41×41×5. The DFT code's search for lower electronic states ran on each final structure, and included magnetic ones. PBEsol, RPBE and LDA repeated it as single points on r²SCAN's structures, at 360, 360 and 360 eV. The structures were scaled by 0.996 for PBEsol, 1.011 for RPBE and 0.990 for LDA, which brings the pure host to that functional's own volume. There is no spin–orbit coupling, and no vibration or temperature. Neighbours are listed out to 3.22 Å, or to 1.22 times the nearest one's distance if that is more.", "known_errors": "Against measured intrinsic faults in eight fcc metals, three of them from compilations, the median error was 7% (11 mJ/m²) in r²SCAN, 9% in PBEsol and 21% in RPBE. Other stackings weren't checked, nor any hcp metal but Co. Cells half as long again moved 14 faults' energies by 1.2 mJ/m² (0.5%) on average, and at most by 9 (2.5%). A metal's expansion is an estimate, corrected by the finer mesh's stress and a guessed stiffness, and can differ by 0.05 Å from its relaxed structure's.", "fault_energy_mJ_per_m2": {"r2SCAN": 822, "PBEsol": 807, "RPBE": 720, "LDA": 835}, "agreement": "The methods agree on the sign. They span 115, or 14% of their mean size.", "at_the_fault_r2SCAN": {"energy_for_each_cell_of_the_plane_meV": 324.9, "area_of_that_cell_ang2": 6.33, "on_the_coarser_mesh_mJ_per_m2": 829, "expansion_along_the_normal_ang": 0.08, "before_relaxing_mJ_per_m2": 900, "layers_by_cubic_or_hexagonal_stacking": "hhhhhchchhhh", "nearest_inequivalent_atoms": [{"element": "Ru", "height_ang": -4.33, "stacking": "hexagonal", "neighbours_ang": "3 Ru at 2.619, 3 Ru at 2.687, 6 Ru at 2.704", "bader_charge_e": 0.0}, {"element": "Ru", "height_ang": -2.14, "stacking": "cubic", "neighbours_ang": "3 Ru at 2.650, 3 Ru at 2.687, 6 Ru at 2.704", "bader_charge_e": -0.01}, {"element": "Ru", "height_ang": 0.0, "stacking": "hexagonal", "neighbours_ang": "6 Ru at 2.650, 6 Ru at 2.704", "bader_charge_e": 0.01}]}, "perfect_crystal_r2SCAN": {"space_group": "P6_3/mmc (194)", "unstrained_cell_to_which_the_indices_refer": {"a_ang": 2.704, "b_ang": 2.704, "c_ang": 4.263, "alpha": 90.0, "beta": 90.0, "gamma": 120.0}, "bulk_modulus_at_fixed_shape_and_sites_GPa": 338, "atoms": [{"element": "Ru", "neighbours_ang": "6 Ru at 2.642, 6 Ru at 2.704", "bader_charge_e": 0.0}]}, "structure_r2SCAN": {"space_group": "P-6m2 (187)", "cell_ang": [[2.704, 0.0, 0.0], [1.352, 2.342, 0.0], [0.0, 0.0, 25.66]], "atoms_ang": ["Ru 0.000 0.000 -0.039", "Ru 1.352 0.781 2.087", "Ru 0.000 0.000 4.228", "Ru 1.352 0.781 6.361", "Ru 0.000 0.000 8.464", "Ru 1.352 0.781 10.651", "Ru 2.704 1.561 12.791", "Ru 1.352 0.781 14.932", "Ru 0.000 0.000 17.118", "Ru 1.352 0.781 19.221", "Ru 0.000 0.000 21.355", "Ru 1.352 0.781 23.495"]}, "run_times": ["r²SCAN relaxation of the perfect crystal, in the DFT code (2 atoms): 19 s on 8 vCPUs (AMD EPYC).", "r²SCAN relaxation of a fault, with single points of it and of the perfect crystal, in the DFT code (12 atoms): 176 s on 16 vCPUs (AMD EPYC).", "PBEsol search for the perfect crystal's volume, in the DFT code (2 atoms): 7 s on 8 vCPUs (AMD EPYC).", "PBEsol single points on r²SCAN's structures, in the DFT code (12 atoms): 67 s on 16 vCPUs (AMD EPYC).", "RPBE search for the perfect crystal's volume, in the DFT code (2 atoms): 9 s on 8 vCPUs (AMD EPYC).", "RPBE single points on r²SCAN's structures, in the DFT code (12 atoms): 65 s on 16 vCPUs (AMD EPYC).", "LDA search for the perfect crystal's volume, in the DFT code (2 atoms): 7 s on 8 vCPUs (AMD EPYC).", "LDA single points on r²SCAN's structures, in the DFT code (12 atoms): 54 s on 16 vCPUs (AMD EPYC)."]}